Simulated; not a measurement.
{"formula": "ScAlO3", "space_group": "P2_1/m", "property": "elastic stiffness", "method": {"name": "r²SCAN, from the stresses under strains of about 1% with the atoms relaxed, at 0 K", "program": "dft", "known_error": "In our tests of r²SCAN on semiconductors and insulators without moments, the bulk modulus was typically 6% from the measured one (167 crystals), and the shear modulus 4%, mostly too high (57)."}, "notes": ["The constants are the independent ones, in Voigt's notation, with x along a and y in the plane of a and b.", "The first three moduli are a polycrystal's, as Hill's means of Reuss's and Voigt's bounds, and they give the sound speeds and the Debye temperature. The hydrostatic bulk modulus is a single crystal's, in the limit of zero pressure. The minimum conductivity is Cahill's estimate of what vibrations alone would carry in the same solid fully disordered, at high temperature, and isn't the crystal's.", "An elastically stable crystal can still have unstable vibrations.", "The remaining notes are on the crystal's structure and ground state.", "The gap in r²SCAN is typically 20 to 30% too narrow, by our tests."], "structure": {"cell": {"a": 5.157, "b": 3.236, "c": 7.434, "beta": 107.38}, "sites": [["Sc", "2e", 0.0477, 0.25, 0.3257], ["Al", "2e", 0.475, 0.25, 0.8347], ["O", "2e", 0.1943, 0.25, 0.6122], ["O", "2e", 0.6507, 0.25, 0.1063], ["O", "2e", 0.7651, 0.25, 0.7575]], "relaxed_in": "r²SCAN", "starting_structure": "a calculated one from the Alexandria database"}, "values": {"bulk_modulus_GPa": 160, "shear_modulus_GPa": 77.8, "young_modulus_GPa": 201, "poisson_ratio": 0.29, "elastically_stable": true, "elastic_constants_GPa": {"C11": 241, "C12": 96.7, "C13": 114, "C22": 279, "C23": 123, "C33": 258, "C44": 119, "C55": 73.2, "C66": 68.0, "C15": -19.7, "C25": 4.6, "C35": 18.0, "C46": 22.0}, "density_g_per_cm3": 3.36, "hydrostatic_bulk_modulus_GPa": 160, "bulk_modulus_bounds_GPa": [160, 161], "shear_modulus_bounds_GPa": [73.8, 81.8], "universal_anisotropy_index": 0.55, "bulk_over_shear_modulus": 2.06, "young_moduli_along_x_y_z_GPa": [173, 211, 172], "linear_compressibilities_along_x_y_z_per_TPa": [2.52, 1.89, 1.85], "longitudinal_sound_speed_km_per_s": 8.85, "transverse_sound_speed_km_per_s": 4.81, "mean_sound_speed_km_per_s": 5.36, "debye_temperature_K": 701, "minimum_lattice_thermal_conductivity_W_per_m_K": 2.0}, "measured": ["Measured on ScAlO3 (orthorhombic perovskite, Pnma): bulk modulus 232 GPa (298 K).", "Measured on ScAlO3 (Pnma): bulk modulus 218 GPa (isothermal equation of state from diffraction to 5.2 GPa).", "Measured on ScAlO3 (perovskite, Pnma): density 4.28 g/cm³.", "Measured on ScAlO3 (perovskite, Pnma): longitudinal speed of sound 10.08 km/s (isotropic aggregate).", "Measured on ScAlO3 (perovskite, Pnma): longitudinal speed of sound 10.08 km/s (isotropic aggregate value).", "Measured on ScAlO3 (Pnma): longitudinal speed of sound 9.25 km/s (polycrystal, bulk density 4.15 g/cm3).", "Measured on ScAlO3 (perovskite, Pnma): shear modulus 140 GPa (isotropic aggregate).", "Measured on ScAlO3 (perovskite, Pnma): shear modulus 140 GPa (isotropic aggregate value).", "Measured on ScAlO3 (perovskite, Pnma): transverse speed of sound 5.72 km/s (isotropic aggregate).", "Measured on ScAlO3 (perovskite, Pnma): transverse speed of sound 5.72 km/s (isotropic aggregate value)."], "ground_state": {"method": "r²SCAN", "program": "dft", "energy_above_hull_meV_per_atom": 31, "magnetic_order": "none"}, "notes_on_the_results": {"notes": ["The remaining notes are on the crystal's structure and ground state.", "Another structure of this formula, a measured one (COD 1544886) in space group Pnma, lies 17 meV per atom below the crystal."]}, "run_times": {"this_property": ["r²SCAN relaxation in a fixed cell for the elastic constants, 9 runs (10 atoms, 144 k-points): from 4 s (1 step) to 13 s (5 steps) on 16 vCPUs (AMD EPYC), summing to 79 s."]}}